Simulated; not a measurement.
{"formula": "Pd2Sn", "space_group": "Pnma", "property": "Bader charges", "method": {"name": "r²SCAN, with Bader's analysis of the density", "program": "our DFT code", "known_error": "In our tests on over 100 crystals, our DFT code's and VASP's mean charges of an element differed by 0.01 e in the median, and by about 0.3 e at most, in perchlorates, where our DFT code's match a calculation with all the electrons."}, "notes": ["Sites are numbered by element in the order of the structure's list, and are given only where an element's atoms differ by 0.05 e or more.", "A Bader charge is not an oxidation state: in a salt it's usually smaller, and in an alloy it also counts how the atoms share the space.", "Our own script averages the atoms' charges, and gives any maximum of the density on a bond between two like atoms of a non-metal or metalloid to those atoms.", "Electrons between the atoms, as in an electride, count as an atom's unless the density has a maximum there.", "The values leave out spin–orbit coupling."], "values": {"mean_charges_e": {"Pd": -0.38, "Sn": 0.76}, "charges_of_unlike_sites_e": {"Pd1": -0.35, "Pd2": -0.42}, "mean_basin_volumes_Å3": {"Pd": 17.2, "Sn": 16.1}}, "structure": {"cell": {"a": 5.715, "b": 4.329, "c": 8.156}, "sites": [["Pd", "4c", 0.0467, 0.25, 0.2082], ["Pd", "4c", 0.1717, 0.25, 0.5609], ["Sn", "4c", 0.2053, 0.25, 0.8887]], "relaxed_in": "r²SCAN", "starting_structure": "a calculated one from the Materials Project"}, "ground_state": {"method": "r²SCAN", "program": "our DFT code", "energy_above_hull_meV_per_atom": 0, "magnetic_order": "none"}, "run_times": {"this_property": ["Our DFT code, r²SCAN single point with Bader charges (12 atoms, 450 k-points): 20 s on 16 vCPUs (AMD EPYC)."]}}